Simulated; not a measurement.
{"formula": "NiO2", "space_group": "P6_3mc", "property": "orbital make-up of the electronic states", "method": {"name": "r²SCAN+U+rVV10 (U = 2.4 eV on Ni), with Löwdin's projections of the states", "program": "our DFT code", "known_error": "In our tests on eleven compounds of Cr to Ni, VASP's U, which acts on other orbitals than our DFT code's, gave the d states 1 to 9 points more of the valence edge, in one made the lowest empty state another band's, and moved the d states' centre up by up to 0.4 eV and the anion's p down by up to 0.6 in the five where those were compared, while another choice of orbitals often changes a share by 10 to 60% of itself."}, "notes": ["Our DFT code projects the states on free atoms' orbitals, made orthogonal by Löwdin's method, and our own script averages over energy, so counts and shares are approximate.", "A shell's centre is the mean energy of the middle 80% of its filled states, over all its element's atoms, and its marks are the means around their 10% and 90% points. Its count includes its share of the bonds, so a formally empty shell has one too.", "What a shell has below the lowest energy that is counted, as in the 2s bands of N, O and F, is left out, so its count can be short.", "Energies are from the valence-band top, and states are counted down to −12 eV. A shell may have gaps between its marks, so its centre is a mean and needn't be a level. Weight in a distant band can pull a mark far out, and the centre too.", "The U lowers the filled states of the shell that it acts on and raises the empty ones, so these figures depend on its size.", "The shares of the highest filled and the lowest empty state are means over any states that are degenerate with them. Those within 0.3 eV can differ, since a flatter band nearby can outweigh that state.", "The rest of the states lies in shells that aren't named, such as most elements' outer s, or in no orbital, as between the atoms. Most metals' empty p shells aren't projected on, so their neighbours' counts and shares take in part of that weight.", "The remaining notes are on the crystal's structure and ground state.", "In a compound of low-spin Fe, Co or Ni without moments, the gap in r²SCAN+U+rVV10 can be too wide as well as too narrow."], "values": {"filled_shells": {"Ni 3d": {"electrons_per_atom": 7.9, "centre_eV": -3.57, "lower_mark_eV": -5.9, "upper_mark_eV": -1.3}, "O 2p": {"electrons_per_atom": 4.7, "centre_eV": -3.0, "lower_mark_eV": -5.9, "upper_mark_eV": -0.7}}, "shares_within_0.3_eV_of_the_valence_band_top_percent": {"O 2p": 83, "Ni 3d": 15, "the rest": 2}, "shares_within_0.3_eV_of_the_conduction_band_bottom_percent": {"Ni 3d": 54, "O 2p": 41, "the rest": 5}, "shares_of_the_highest_filled_state_percent": {"O 2p": 98, "Ni 3d": 2, "the rest": 1}, "shares_of_the_lowest_empty_state_percent": {"Ni 3d": 58, "O 2p": 35, "the rest": 6}}, "structure": {"cell": {"a": 2.77, "c": 8.703}, "sites": [["Ni", "2b", "1/3", "2/3", 0], ["O", "2a", 0, 0, 0.1085], ["O", "2b", "1/3", "2/3", 0.3916]], "relaxed_in": "r²SCAN+U+rVV10 (U = 2.4 eV on Ni)", "starting_structure": "a calculated one from the Alexandria database"}, "ground_state": {"method": "r²SCAN+U+rVV10", "program": "our DFT code", "energy_above_hull_meV_per_atom": 155, "magnetic_order": "none"}, "run_times": {"this_property": ["Our DFT code, r²SCAN+U+rVV10 single point with density of states (6 atoms, 363 k-points, 3,703-point k-mesh for the density of states): 20 s on 4 vCPUs (AMD EPYC)."]}}